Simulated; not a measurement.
{"formula": "Ba2SrCa3Te6", "space_group": "C2/m", "property": "orbital make-up of the electronic states", "method": {"name": "r²SCAN+rVV10, with Löwdin's projections of the states", "program": "our DFT code", "known_error": "In our tests on 61 crystals, our DFT code and VASP agreed within 0.05 eV on a centre and 1 point on a share nine times in ten, but another choice of orbitals often changes a share by 10 to 60% of itself, and typically moves a centre by 0.1 eV, or by 0.3 for an early metal's d and 0.7 for a metal's p."}, "notes": ["Our DFT code projects the states on free atoms' orbitals, made orthogonal by Löwdin's method, and our own script averages over energy, so counts and shares are approximate.", "A shell's centre is the mean energy of the middle 80% of its filled states, over all its element's atoms, and its marks are the means around their 10% and 90% points. Its count includes its share of the bonds, so a formally empty shell has one too.", "Energies are from the valence-band top, and states are counted down to −17 eV. A shell may have gaps between its marks, so its centre is a mean and needn't be a level. Weight in a distant band can pull a mark far out, and the centre too.", "The shares of the highest filled and the lowest empty state are means over any states that are degenerate with them. Those within 0.3 eV can differ, since a flatter band nearby can outweigh that state.", "The rest of the states lies in shells that aren't named, such as most elements' outer s, or in no orbital, as between the atoms. Most metals' empty p shells aren't projected on, so their neighbours' counts and shares take in part of that weight.", "The empty d shells of Ba, Sr and Ca are projected on for the shares, and not for the counts.", "The d shells of Ba, Sr and Ca are wide enough to take in part of the neighbours' states, so their weight in the filled states can be too high.", "These states are calculated without spin–orbit coupling, which would split Ba 5p and Te 5p.", "The remaining notes are on the crystal's structure and ground state.", "The gap in r²SCAN+rVV10 is typically 20 to 30% too narrow, by our tests.", "With spin–orbit coupling a gap in r²SCAN+rVV10 is usually too narrow, so it needn't be nearer the real one than the gap without."], "structure": {"cell": {"a": 20.435, "b": 4.68, "c": 9.386, "beta": 103.44}, "sites": [["Ba", "4i", 0.3341, 0, 0.6683], ["Sr", "2a", 0, 0, 0], ["Ca", "2c", 0, 0, 0.5], ["Ca", "4i", 0.3332, 0, 0.1655], ["Te", "4i", 0.1607, 0, 0.5979], ["Te", "4i", 0.1691, 0, 0.0669], ["Te", "4i", 0.4941, 0, 0.2545]], "relaxed_in": "r²SCAN+rVV10", "starting_structure": "a calculated one from the Alexandria database"}, "values": {"filled_shells": {"Ba 5p": {"electrons_per_atom": 6.0, "centre_eV": -12.72, "lower_mark_eV": -12.9, "upper_mark_eV": -12.0}, "Te 5s": {"electrons_per_atom": 1.8, "centre_eV": -9.76, "lower_mark_eV": -10.2, "upper_mark_eV": -9.6}, "Te 5p": {"electrons_per_atom": 5.4, "centre_eV": -1.38, "lower_mark_eV": -2.4, "upper_mark_eV": -0.7}}, "shares_within_0.3_eV_of_the_valence_band_top_percent": {"Te 5p": 93, "Ba 5d": 2, "Ca 3d": 2, "Sr 4d": 1, "the rest": 2}, "shares_within_0.3_eV_of_the_conduction_band_bottom_percent": {"Ba 5d": 46, "Ca 3d": 33, "Sr 4d": 13, "Te 5p": 3, "the rest": 5}, "shares_of_the_highest_filled_state_percent": {"Te 5p": 98, "the rest": 2}, "shares_of_the_lowest_empty_state_percent": {"Ba 5d": 49, "Ca 3d": 34, "Sr 4d": 12, "Te 5p": 1, "the rest": 4}}, "ground_state": {"method": "r²SCAN+rVV10", "program": "our DFT code", "energy_above_hull_meV_per_atom": 24, "magnetic_order": "none"}, "notes_on_the_results": {"notes": ["The highest energy at which Ba 5p holds most of the states is −12.51 eV, and the next band begins 2.15 eV above that."]}, "run_times": {"this_property": ["Our DFT code, r²SCAN+rVV10 single point with density of states, 2 runs (12 atoms, 108 k-points, 864-point k-mesh for the density of states): 54 to 87 s each on 16 vCPUs (AMD EPYC).", "Of these, the runs added for the analysis of the shells (methods run: r²SCAN+rVV10) used 23 vCPU-minutes.", "Of these, the runs added for the analysis of the band edges (methods run: r²SCAN+rVV10) used 14 vCPU-minutes.", "A calculation may also rest on runs that weren't added for it."]}}